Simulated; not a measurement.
{"material": "amorphous In₄₅Ga₂₈Ge₂₇ oxide", "family": "amorphous oxide semiconductors", "design": {"base": "In", "second": "Ge", "second_percent": 27, "third": "Ga", "third_percent": 28, "fourth": null, "fourth_percent": 0}, "nominal_atomic_percent": {"Ga": 10.63, "Ge": 10.25, "In": 17.08, "O": 62.05}, "method": "The learned potential PET-MAD-S 1.6 cooled 6 melts of about 101 atoms (starting temperature 3500 to 3900 K) at 77 to 85 K/ps, with its pressure corrected to DFT's, to 45% of their starting temperature, and then to 300 K in a few ps. r²SCAN+rVV10 then relaxed each glass's atoms and volume at 0 K. Springs kept the hot anions from pairing. So fast a quench leaves more disorder than a real glass has, and the composition may really crystallise or unmix. VASP then calculated the cells in r²SCAN+rVV10 at one k-point, without spin. A cell counts as relaxed if no force is over 0.15 eV/Å. A learned potential proposes how the ions follow a strain or a field, and directions in which it slides are pinned. That can leave one cell's modulus a fifth too high. The moduli are Voigt's averages, an upper bound. Neighbours are counted within 1.32 times the cation's usual distance to its three nearest anions, and their means are over the cations. The mean bond length averages each kind of bond's median. The formation energy is from the elements' crystals and molecules, whose runs had their own cutoff and k-meshes, with no correction. The electrons' responses are plain r²SCAN's. The spectrum is of independent electrons on a finer mesh, with the empty bands raised by HSE06's shift. Tauc's line is fitted where α is 30,000 to 200,000 per cm, and no gap is given where it ends well below the cells' lowest transitions. The index is at 633 nm, from ε∞ in a finite field, with that spectrum's dispersion.", "check_against_measurements": {"summary": "Against measurements on dense films and bulk glasses of oxides and oxynitrides, this method's mean error, and its root-mean-square error in a change, were: density 1% low and 5% (45 cases); Young's modulus 18% low and 21% (29 cases); index 1% high and 3% (34 cases); dielectric constant κ 3% low and 37% (76 cases); Tauc gap 13% low and 23% (31 cases, and 1 with no value). Over amorphous materials of all sorts, they were 1% high and 2% for 50 bond lengths, and 1% high and 13% for 53 coordination numbers. No formation energy or thermal conductivity was compared.", "properties": {"density": {"bar": "met", "least_change_taken_as_resolved": "12%"}, "Young's modulus": {"bar": "missed, with an error in a change of 21% (23% among films), against a bar of 11% and 64% for predicting no change", "least_change_taken_as_resolved": "26%"}, "refractive index": {"bar": "missed, with an error in a change of 4.1% among films, against a bar of 3.5% and 19% for predicting no change", "least_change_taken_as_resolved": "7%"}, "dielectric constant κ": {"bar": "missed, with an error in a change of 37% (45% among films), against a bar of 15% and 90% for predicting no change", "least_change_taken_as_resolved": "57%"}, "mean bond length": {"bar": "missed, with an error in a change of 2.7% among films, against a bar of 2% and 22% for predicting no change", "least_change_taken_as_resolved": "4%"}, "mean coordination number": {"bar": "missed, with an error in a change of 13% (15% among films), against a bar of 10% and 69% for predicting no change", "least_change_taken_as_resolved": "17%"}}}, "density_g_per_cm3": {"mean": 5.761, "standard_error": 0.077, "cells": 6}, "youngs_modulus_gpa": {"mean": 100.901, "standard_error": 4.772, "cells": 6}, "refractive_index": {"mean": 1.935, "standard_error": 0.005, "cells": 4}, "static_dielectric_constant": {"mean": 11.554, "standard_error": 0.23, "cells": 4}, "mean_coordination": {"mean": 5.113, "standard_error": 0.041, "cells": 6}, "mean_bond_length_angstrom": {"mean": 2.005, "standard_error": 0.004, "cells": 6}, "formation_energy_ev_per_atom": {"mean": -1.835, "standard_error": 0.004, "cells": 6}, "reuss_lower_bound_on_youngs_modulus_gpa": 92.527, "neighbours": {"Ga": {"O": {"number": 4.569, "median_distance_angstrom": 1.893}}, "Ge": {"O": {"number": 4.548, "median_distance_angstrom": 1.795}}, "In": {"O": {"number": 5.796, "median_distance_angstrom": 2.159}}, "O": {"Ga": {"number": 0.79, "median_distance_angstrom": 1.893}, "Ge": {"number": 0.75, "median_distance_angstrom": 1.795}, "In": {"number": 1.588, "median_distance_angstrom": 2.159}}}, "notes_on_the_results": {"remarks": ["HSE06's highest filled and lowest empty levels at Γ, which may be a defect's, lie 3.09, 3.01, 2.83, 3.03 eV apart in the cells. It puts the six levels on each side of the gap 1.18 eV further apart, on average, than r²SCAN does.", "No Tauc gap is given, since the fitted line ends below the cells' lowest transitions.", "The cells' own indices are 1.925, 1.930, 1.946, 1.939, and those cells' mean density is 5.648 g/cm³."]}, "run_times": ["melt and quench on the learned potential PET-MAD-S 1.6 (with VASP's single points, to correct its pressure), 6 runs (100 to 103 atoms): 2,667 to 5,198 s each on 16 vCPUs (AMD EPYC, Intel Xeon).", "r²SCAN+rVV10 relaxation in VASP, 6 runs (100 to 103 atoms): 928 to 9,977 s each on 16 vCPUs (AMD EPYC).", "r²SCAN response to a field in VASP, 4 runs (100 to 103 atoms): 2,188 to 3,995 s each on 16 vCPUs (AMD EPYC, Intel Xeon).", "r²SCAN+rVV10 force constants in VASP, 4 runs (100 to 103 atoms): 1,506 to 2,452 s each on 16 vCPUs (AMD EPYC, Intel Xeon).", "r²SCAN+rVV10 elastic constants in VASP, 6 runs (100 to 103 atoms): 2,575 to 3,350 s each on 16 vCPUs (AMD EPYC, Intel Xeon).", "HSE06 levels in VASP, 4 runs (100 to 103 atoms): 268 to 389 s each on 16 vCPUs (AMD EPYC, Intel Xeon).", "r²SCAN optical spectrum in VASP, 4 runs (100 to 103 atoms): 1,466 to 2,544 s each on 16 vCPUs (AMD EPYC, Intel Xeon)."]}